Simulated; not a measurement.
{"formula": "La11V4O26", "space_group": "P-1", "property": "magnetic ground state among collinear orders", "method": {"name": "r²SCAN", "program": "dft", "known_error": "On oxides and halides that come out as metals without a U in our tests, it told rightly whether a magnet has a net moment or is an antiferromagnet in 25 of 44, and gave moments to 32 of 38 that have no magnetic order. Its competing phases and elements may have used any of our builds. Put on one zero, their energies agreed within 0.13 meV per atom in nine of ten, but about one magnetic run in fifty ended in another state."}, "notes": ["The moments are spins alone, and a site's is that within a sphere whose radius is about 0.4 of its atom's shortest bond.", "A label such as V1 counts that element's sites, in the structure's order.", "The polarisation is averaged over about 0.1 eV.", "Without a U, r²SCAN can turn an insulating oxide or halide with moments into a metal.", "r²SCAN can give a metal moments that are too large, or that the real one lacks, and can choose the wrong order."], "caution": "Some of these results are doubtful; see the notes after them.", "values": {"magnetic_order": "ferromagnetic", "kind_of_order_is_decided_in_this_method": false, "net_moment_μB_per_formula_unit": 1.0, "magnetisation_T": 0.018, "site_moments_μB": {"V1": 0.36}, "spin_polarisation_at_fermi_level_percent": 100, "whole_band_gap_of_the_insulating_spin_eV": 3.45, "list_of_orders": [{"order": "parallel spins", "energy_meV_per_magnetic_atom": 0}, {"order": "spins opposed in none of the V1–V1 pairs at 5.53 Å, none at 6.92 Å, none at 7.09 Å and all at 7.17 Å", "energy_meV_per_magnetic_atom": 0.2}, {"order": "spins opposed in none of the V1–V1 pairs at 5.53 Å, all at 6.92 Å, all at 7.09 Å and none at 7.17 Å", "energy_meV_per_magnetic_atom": 1.0}, {"order": "spins opposed in none of the V1–V1 pairs at 5.53 Å, none at 6.92 Å, all at 7.09 Å and none at 7.17 Å", "energy_meV_per_magnetic_atom": 1.0}, {"order": "spins opposed in all of the V1–V1 pairs at 5.53 Å, all at 6.92 Å, none at 7.09 Å and all at 7.17 Å", "energy_meV_per_magnetic_atom": 10.0}]}, "structure": {"cell": {"a": 7.086, "b": 10.186, "c": 10.284, "alpha": 77.74, "beta": 71.59, "gamma": 69.94}, "sites": [["La", "1a", 0, 0, 0], ["La", "2i", 0.0885, 0.6544, 0.8396], ["La", "2i", 0.2199, 0.0156, 0.5951], ["La", "2i", 0.3238, 0.3637, 0.3412], ["La", "2i", 0.3765, 0.0292, 0.1934], ["La", "2i", 0.48, 0.6694, 0.0465], ["V", "2i", 0.0984, 0.3178, 0.8078], ["V", "2i", 0.2219, 0.7278, 0.4568], ["O", "2i", 0.0152, 0.9058, 0.7994], ["O", "2i", 0.0188, 0.4622, 0.6964], ["O", "2i", 0.0306, 0.2706, 0.4984], ["O", "2i", 0.103, 0.7354, 0.0641], ["O", "2i", 0.1746, 0.3918, 0.9158], ["O", "2i", 0.1958, 0.9057, 0.406], ["O", "2i", 0.2662, 0.2737, 0.1685], ["O", "2i", 0.2682, 0.1552, 0.7519], ["O", "2i", 0.3239, 0.6842, 0.5973], ["O", "2i", 0.3604, 0.6311, 0.3244], ["O", "2i", 0.3619, 0.9199, 0.0094], ["O", "2i", 0.443, 0.5797, 0.8663], ["O", "2i", 0.4503, 0.1078, 0.3851]], "relaxed_in": "r²SCAN", "starting_structure": "a calculated one from the Materials Project"}, "ground_state": {"method": "r²SCAN", "program": "dft", "energy_above_hull_meV_per_atom": 0}, "notes_on_the_results": {"notes": ["By their coarse meshes of k-points, the list's energies can be several meV off.", "The magnetic order is undecided, since the lowest states are too close to rank with confidence. One of them has opposed spins and no net moment, and the values are for another.", "This is the lowest state found from ten collinear starts. The list's distances and energies, per magnetic atom, are from rougher runs with fewer k-points, on the structure relaxed from parallel spins. With the full k-points, and relaxed only where that promised a gain, the best other state lies 0.2 meV per magnetic atom higher. The list leaves out further states, from +12.3 up. The atoms that count as magnetic here are half of the V.", "The ground state's Fermi level lies less than 0.1 eV above a gap of about 2.8 eV, with 1 electron between them for every 41 atoms, and less than 0.1 eV below a gap of about 0.5 eV, with 1 hole between them for every 41 atoms. A functional without exact exchange, or a high symmetry, can spread out a carrier that the real crystal traps. It is a half-metal, with its gap in the minority spin."]}}